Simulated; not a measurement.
{"step": "Al(CH3)3* + ZrF4* → Al(CH3)3F* + ZrF3*", "face": "D0₂₃-ZrAl₃(110)", "about": "Part of a network of reactions for the thermal atomic layer deposition of ZrAl3 on itself. The slab was cut from the crystal at rev-vdW-DF2's lattice (a = 4.007, c = 17.296 Å), and is 8.6 Å thick, with its lowest 57% of atoms held and Al outermost. In rev-vdW-DF2 it had the lowest surface energy of 26 endings of 5 low-index faces that aren't polar, each in its smallest cell, at chemical potentials midway between those of the film's equilibria with its two neighbouring solids. In rev-vdW-DF2's tests of this slab with Cl, CO and an adatom, a finer k-mesh than the energies' moved an energy of adsorption by up to 0.03 eV (1.9%), a wider cell (where the site was the same) by 0.01 eV (0.7%), and more held layers by 0.05 eV (3.6%), where the percentages are of those energies' mean size. The film is taken to be this form of the crystal, though it may grow in another, or be amorphous.", "method": "Plane-wave PAW DFT in our DFT code. rev-vdW-DF2 made the structures and vibrations, from starts that learned potentials proposed, and r²SCAN+rVV10, optB88-vdW and RPBE are single points on those structures. optB88-vdW is close kin to rev-vdW-DF2, so their agreement shows little, and RPBE has no dispersion, so it binds large fragments too weakly. A star marks what is adsorbed. Each fragment is alone in its cell on a clean face, where a film that grows is crowded and rough. Energies are electronic, with no zero-point energy unless they say so. The slab is Al66Zr18, with its lowest 48 atoms held, in a cell of 1.47 nm² by 27.5 Å, with a dipole correction. Its k-mesh is 2×2 shifted for structures and 3×3 shifted for energies, which are extrapolated from a Gaussian smearing of 0.2 eV. Each energy had a search for lower electronic states. rev-vdW-DF2's also tested for a magnet, and the other methods have spin only where it found one. Wavenumbers are with the slab held still, so by the reduced mass the stretch of a bond to one of its atoms is too low, by up to about half where that atom is much the lighter. Reactants and products are each at their lowest found, and apart, from runs that aren't among those timed here. For a metal complex that any cycle doses, a whole silane, H2, O2, O3 and N2O, that is only among the forms in which it lands from the gas. Atoms count as bonded within 1.22 times the sum of their covalent radii plus 0.1 Å, and hollows of different stacking aren't told apart.", "search": "The learned potential PET-MAD began 36 scans and 80 guesses with the bonds half made, and refined the lowest, which it also tried at 24 other places. Another learned potential climbed from 32 copies of the lowest tops. DFT tried 3 of the lowest paths, and a lower one may exist. Moves between sites and conformers are taken to be faster than the step. One calculator jumped between all these structures, which is the likely cause of any warning on its trajectory's energy.", "known_errors": ["Against 15 barriers of small molecules on Ru, Rh, Ir and NiAl, derived from measurements (three are those of functionals that match molecular beams, one of them RPBE), the mean absolute error was 0.41 eV (46% of the mean size) in rev-vdW-DF2, 0.50 (55%) in r²SCAN+rVV10, 0.35 (39%) in optB88-vdW and 0.16 (18%) in RPBE. On average rev-vdW-DF2 put the 7 from the gas 0.56 eV (77%) too low, the 5 splittings on the surface 0.29 eV (31%) too low and the 3 recombinations 0.28 eV (22%) too high. In rev-vdW-DF2, 29 differences between them of over 0.2 eV (0.87 on average) were 58% off, and 86% had the right sign. So rev-vdW-DF2 missed our pass mark (0.2 eV and 25%, with differences under 50% off and 85% right in sign). RPBE met it. Trends between faces are barely tested. No measured case had a halogen, a precursor or a large ligand, or was on Mo or a silicide.", "In all 26 whole reactions that were checked against tabulated enthalpies (of metal halides, carbonyls and RuO₄), all four methods put the way from the gaseous precursor to the film too far uphill, by a mean 1.6 to 1.9 eV a molecule (47% to 57% of the mean size). Their spread doesn't show this error, and how it's shared among the steps is unknown.", "A random 162 steps were searched again on PET-MAD alone, about three times as hard and from another seed. In rev-vdW-DF2 its top was over 0.1 eV lower (about 14% of a typical barrier) in 24, and that much higher in 11. Only 10 of the lower ones were converged saddles that lead to the products, and those were at most 0.5 eV lower.", "As a test of the program alone, VASP made r²SCAN+rVV10 single points on the same structures for 1099 steps of smaller fragments without spin. Its barriers differed from our DFT code's by a mean 0.004 eV (0.6% of their mean size), and by at most 0.03."], "outcome": "The top is a saddle that was converged on DFT's forces, with a negative curvature along its mode. DFT relaxations from its two sides gave the structures before and after it. Those could stop at 0.05 eV/Å, so either may be a shelf and no true minimum.", "top_above_the_reactants_eV": {"rev-vdW-DF2": 1.53, "r²SCAN+rVV10": 1.63, "optB88-vdW": 1.42, "RPBE": 1.38, "range": "0.25 eV, 17% of their mean size (0.21 eV without RPBE)"}, "reaction_energy_eV": {"rev-vdW-DF2": 0.99, "r²SCAN+rVV10": 1.08, "optB88-vdW": 0.87, "RPBE": 0.64, "range": "0.44 eV, 49% of their mean size (0.21 eV without RPBE)", "signs": "agree"}, "rates": {"about": "By transition-state theory, at kT/h over the highest in free energy of the top and the two sides, with no tunnelling, diffusion or count of equivalent paths. Where two fragments meet, a constant is per site, and is to be multiplied by both coverages. The adsorbate's atoms vibrate harmonically on a rigid slab, with imaginary modes and those under 50 cm⁻¹ raised to that, which understates the entropy of what is loosely bound.", "°C": [200, 300, 400], "forward": {"rev-vdW-DF2_zero_point_change_to_the_top_eV": 0.0, "rev-vdW-DF2_prefactor_over_the_top_at_300_°C_per_s": "5.2e+13", "log10_rate_constant_per_s": {"rev-vdW-DF2": [-2.6, 0.3, 2.3], "r²SCAN+rVV10": [-3.7, -0.6, 1.5], "optB88-vdW": [-1.4, 1.3, 3.1], "RPBE": [-1.0, 1.6, 3.4], "range": [2.7, 2.2, 1.9], "range_without_RPBE": [2.3, 1.9, 1.6]}}, "backward": {"rev-vdW-DF2_zero_point_change_to_the_top_eV": 0.0, "rev-vdW-DF2_prefactor_over_the_top_at_300_°C_per_s": "1.4e+12", "log10_rate_constant_per_s": {"rev-vdW-DF2": [6.3, 7.4, 8.1], "r²SCAN+rVV10": [6.3, 7.4, 8.1], "optB88-vdW": [6.3, 7.3, 8.0], "RPBE": [4.3, 5.7, 6.7], "range": [2.0, 1.7, 1.4], "range_without_RPBE": [0.0, 0.1, 0.1]}}}, "in_rev-vdW-DF2": {"apart": {"Al(CH3)3*": "Al to 2 Al and 1 Zr; C to 1 Al (×2)", "ZrF4*": "Zr to 4 Al and 1 Zr; F to 1 Al (×4)", "Al(CH3)3F*": "Al to 1 Al; C to 1 Al; F to 1 Al", "ZrF3*": "Zr to 5 Al; F to 1 Al (×2)"}, "along_the_path": {"before": {"eV_against_the_top_on_the_structures_mesh": -0.6, "parting_Zr14–F16_Å": 2.19, "forming_Al1–F16_Å": 3.79, "bonded": "Al to 2 Al; Zr to 4 Al and 1 Zr; F to 1 Al (×3)"}, "top": {"eV_against_the_top_on_the_structures_mesh": 0.0, "parting_Zr14–F16_Å": 2.19, "forming_Al1–F16_Å": 2.66, "bonded": "Zr to 4 Al and 1 Zr; F to 1 Al (×3)"}, "after": {"eV_against_the_top_on_the_structures_mesh": -0.58, "parting_Zr14–F16_Å": 3.25, "forming_Al1–F16_Å": 1.84, "bonded": "Zr to 4 Al and 1 Zr; F to 1 Al (×3)"}}, "at_the_top": {"bonds_to_the_slab_Å": {"Zr14–Al(s)": [3.15, 3.17, 3.17, 3.31], "Zr14–Zr(s)": [3.29], "F15–Al(s)": [1.92], "F16–Al(s)": [1.86], "F17–Al(s)": [1.83]}, "own_bonds_Å": {"Al1–C2": 2.07, "Al1–C6": 1.95, "Al1–C10": 1.97, "Al1–Zr14": 3.39, "C2–Zr14": 2.55, "Zr14–F15": 2.1, "Zr14–F16": 2.19, "Zr14–F17": 2.13, "Zr14–F18": 1.93}, "bader_charge_e": -1.13, "bader_charges_e": {"Al1": 2.19, "C2": -0.82, "C6": -0.72, "C10": -0.73, "Zr14": 2.19, "F15": -0.86, "F16": -0.91, "F17": -0.87, "F18": -0.66}, "work_function_eV": {"clean": 4.21, "with_it": 4.38}, "d_band_centre_of_the_bonded_atoms_when_clean_eV": 1.24, "largest_move_of_a_slab_atom_Å": 0.15, "wavenumbers_cm-1": "76i 37 42 64 76 82 103 104 108 125 126 138 149 157 164 168 180 191 232 271 309 322 357 381 407 415 453 502 570 581 588 590 622 678 706 729 1160 1185 1197 1382 1385 1390 1399 1408 1413 2874 2897 2915 2930 2971 2988 2991 3001 3034", "structure_Å": "Al1 0.00 0.00 3.07; C2 0.60 -1.99 3.11; H3 -0.46 -2.22 3.36; H4 1.19 -2.24 4.00; H5 0.75 -2.76 2.33; C6 0.86 1.21 4.34; H7 1.88 0.89 4.60; H8 0.92 2.23 3.93; H9 0.26 1.26 5.26; C10 -1.94 0.19 2.82; H11 -2.42 -0.03 3.79; H12 -2.41 -0.45 2.06; H13 -2.19 1.24 2.58; Zr14 2.74 -1.53 1.79; F15 2.85 -3.63 1.70; F16 2.29 0.61 1.86; F17 4.85 -1.74 1.60; F18 3.35 -1.09 3.57; Zr(s) 2.52 -1.38 -1.50; Al(s) 2.03 1.04 0.07; Al(s) 0.03 -0.95 -0.04; Al(s) 5.15 -1.89 -0.21; Al(s) 3.06 -4.00 -0.18"}}, "run_times": ["a search for a fragment's poses with the learned potential PET-MAD (97 atoms): 1,064 s on 16 vCPUs (AMD EPYC).", "a search for a step's saddles with the learned potential PET-MAD (102 atoms): 5,225 s on 16 vCPUs (Intel Xeon).", "rev-vdW-DF2 search for a saddle and its ends in our DFT code, with the learned potential PET-MAD choosing the steps, 2 runs (102 atoms): 734 to 1,039 s each on 16 vCPUs (AMD EPYC, Intel Xeon).", "rev-vdW-DF2 relaxation of a slab in our DFT code (84 atoms): 34 s on 16 vCPUs (Intel Xeon).", "rev-vdW-DF2 single point on a slab in our DFT code, with a search for lower electronic states, 3 runs (84 to 102 atoms): 20 to 343 s each on 16 vCPUs (AMD EPYC).", "r²SCAN+rVV10 single point on a slab in our DFT code, with a search for lower electronic states, 2 runs (84 to 102 atoms): 112 to 275 s each on 16 vCPUs (AMD EPYC, Intel Xeon).", "optB88-vdW single point on a slab in our DFT code, with a search for lower electronic states, 2 runs (84 to 102 atoms): 54 to 71 s each on 16 vCPUs (AMD EPYC).", "RPBE single point on a slab in our DFT code, with a search for lower electronic states, 2 runs (84 to 102 atoms): 30 to 101 s each on 16 vCPUs (AMD EPYC, Intel Xeon).", "searches for saddles and their ends with a learned potential, and not DFT (102 atoms): 56 s on one shared H100.", "rev-vdW-DF2 force constants of an adsorbate by finite differences in our DFT code, 3 runs (102 atoms): 711 to 1,698 s each on 16 vCPUs (AMD EPYC, Intel Xeon)."]}